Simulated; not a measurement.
{"formula": "BiScS3", "space_group": "P2_1/m", "property": "point defect", "of": {"defect": "Sc vacancy"}, "method": {"name": "r²SCAN+rVV10 supercell at one k-point, searched from several starting structures in PBEsol, corrected for its size, and set against HSE06's band edges", "program": "VASP 6.6.1, with our DFT code for the band edges and the permittivity, and pydefect 0.10.1 for the correction"}, "notes": ["Charges from +3 to −3 were calculated, in a supercell of 50 atoms whose images lie 10.0 Å apart. There, at one mean-value k-point, away from Γ, VASP relaxed 55 defect structures with PBEsol, and then, with r²SCAN+rVV10, the best at each charge that the defect held. A relaxation stops, often at its first step in the second functional, once it is predicted to gain under 4 meV more in the first or 8 meV in the second, and that gain is counted. One that runs out of steps may have up to 50 meV left. The size correction (after Kumagai and Oba) uses a static permittivity of 13 to 47 by axis.", "The remaining notes are on the crystal's structure and ground state.", "Without spin–orbit coupling, the gap in r²SCAN+rVV10 of a compound of Pb, Bi or Po can be far wider than the real one, as it is in PbTe and Bi₂Te₃.", "With spin–orbit coupling a gap in r²SCAN+rVV10 is usually too narrow, so it needn't be nearer the real one than the gap without."], "caution": "Some of these results are doubtful; see the notes after them.", "structure": {"cell": {"a": 6.365, "b": 3.831, "c": 10.6, "beta": 103.85}, "sites": [["Bi", "2e", 0.1316, 0.25, 0.1599], ["Sc", "2e", 0.2622, 0.25, 0.5174], ["S", "2e", 0.5184, 0.25, 0.3557], ["S", "2e", 0.7262, 0.25, 0.9698], ["S", "2e", 0.9536, 0.25, 0.6301]], "relaxed_in": "r²SCAN+rVV10", "starting_structure": "a calculated one from the Alexandria database"}, "values": {"host_band_gap_eV": 1.81, "stable_charges": [3, 1, -1, -3], "further_charges_may_be_stable": true, "transition_levels": [{"charges": "+3/+1", "above_valence_band_eV": 0.16, "below_conduction_band_eV": 1.65}, {"charges": "+1/-1", "above_valence_band_eV": 0.42, "below_conduction_band_eV": 1.39}, {"charges": "-1/-3", "above_valence_band_eV": 0.54, "below_conduction_band_eV": 1.28}], "formation_energy_with_fermi_level_at_valence_band_top_eV": {"+3": 1.54, "+2": 2.23, "+1": 1.86, "-1": 2.71, "-3": 3.78}, "formation_energy_with_fermi_level_in_mid_gap_eV": 1.06, "growth_for_these_energies": {"favours_the_defect": "most", "chemical_potentials_from_elements_at_0_K_eV": {"Sc": -5.54}, "in_equilibrium_with": ["the phases into which the crystal would decompose, in its place", "elemental S", "solid Sc₂S₃ from the Materials Project"]}, "opposite_growth": {"chemical_potentials_from_elements_at_0_K_eV": {"Sc": -4.4}, "in_equilibrium_with": ["the phases into which the crystal would decompose, in its place", "elemental Bi", "solid Bi₂S₃ from the Materials Project", "solid Sc₂S₃ from the Materials Project"], "adds_to_formation_energy_eV": 1.13}}, "ground_state": {"method": "r²SCAN+rVV10", "program": "our DFT code", "energy_above_hull_meV_per_atom": 50, "magnetic_order": "none"}, "notes_on_the_results": {"notes": ["Aligned by the mean electrostatic potential, HSE06's valence-band top lies 0.22 eV below r²SCAN+rVV10's, and its conduction-band bottom 0.24 eV above r²SCAN+rVV10's, whose gap is 1.35 eV with the supercell's settings. These values leave out spin–orbit coupling, which narrows the ground state's gap by 0.29 eV. Unless it is said below, a deep level stays put while those edges move, so its depth changes by that edge's shift.", "The level (+3/+1) takes more than one electron at once (negative U), and there the charge +2 lies 0.53 eV higher. The level (+1/−1) is where those two charges cross, but the charge 0 may be stable between them, since its hole might trap itself in so polar a crystal, and no distortion that would trap it was calculated. The charge of +1 may not be stable at all, since the state at a charge of 0 may lie lower. The level (−1/−3) takes more than one electron at once (negative U), and there the charge −2 lies 0.29 eV higher with its hole self-trapped (and its self-interaction taken out).", "At a charge of −3, its 6 nearest S (at first 2.53 to 2.64 Å away) move by up to 0.5 Å outwards. At a charge of −1, one S atom nearby moves 1.0 Å towards the site, and then has 1 S at 2.09 Å and 1 Sc at 2.54 Å, while 2 other S atoms move 0.5 to 0.6 Å. At a charge of +1, one S atom nearby moves 1.1 Å towards the site, and then has 1 S at 2.09 Å and 1 Sc at 2.51 Å, while 2 other S atoms move 0.8 to 1.0 Å, and 4 atoms have between them formed 2 S–S bonds of 2.09 Å. At a charge of +3, one S atom nearby moves 1.7 Å towards the site, and then has 2 S at 2.05 to 2.08 Å, while one other S atom moves 1.0 Å towards the site, and 5 atoms have between them formed 3 S–S bonds of 2.05 to 2.09 Å.", "These energies put the crystal 50 meV per atom above its competing phases of other formulas, so it is taken as level with them, which narrows the chemical potentials' range or fixes them.", "The following capture's numbers are only for information, and aren't settled, since one of its two states is never stable. At a charge of −2 the defect can capture an electron from the conduction-band bottom, which frees 1.56 eV. The atoms then move, by 3.1 amu^½ Å in mass-weighted distance, and give 0.42 eV to phonons, so the emission peaks at 1.14 eV. Of that relaxation, 0.15 eV is the correction for the cell's size, mostly for the ions' polarisation beyond it. The motion and its forces are only those within the cell. By the forces that set off that motion, the phonons' mean energy is 27 meV, and so the Huang–Rhys factor is 16. That makes the band 0.25 eV wide at half its height in the cold, and 0.36 eV at 300 K. The two states' parabolas cross 0.78 eV up, which is the classical barrier to capture without light. Any error in HSE06's gap passes into these energies. This capture is at the level (−2/−3), 0.25 eV above the valence-band top and 1.56 eV below the conduction-band bottom. That isn't among the levels above, since the state at a charge of −2 misses being stable by 0.29 eV where it comes nearest. In that state the hole traps itself. 55% of its orbital is on one S. The S's 2 bonds to Sc, of 2.58 Å, lengthen by 0.05 Å, and its 2 bonds to Bi, of 3.00 Å, lengthen by 0.13 Å.", "At a charge of +3, +2, +1 and 0 at least one starting structure didn't settle, or rearranged the whole cell, and is left out. At a charge of −1 or above, the vacancy's holes can bond the anions around it in many ways. So further starting structures brought those anions together, or moved one towards the empty site. The most promising new structures, if any, were also relaxed in r²SCAN+rVV10, and count where it finds them clearly lower. A still lower one isn't ruled out. That near the valence-band top, and at so high a charge, (+3/+1) may not lie in the gap at all, given the error of the correction for the cell's size.", "These further numbers aren't settled. A state at a charge of 0 isn't counted, since this method can't put a further, loosely held hole on the same footing as the trapped first one. If it is counted, then by r²SCAN+rVV10's own states, at +3, +2, +1, 0, −1 and −3, without the trapped one, (0/−1) lies 0.23 eV inside the valence band. A carrier in a wide orbital is counted from its band edge there, and moves with it from r²SCAN to HSE06. The energy of so spread a hole depends on the cell. At its one k-point, the perfect crystal's highest filled level lies 0.46 eV below the valence-band top.", "With the Fermi level at the valence-band top, Bi on Sc's site and a distant vacancy of Bi together cost 0.8 eV less, so there this vacancy may turn into such a pair.", "With the Fermi level at the valence-band top, the formation energy is 3.53 eV at a charge of −2. By these runs that charge is never stable.", "With the Fermi level less than 0.55 eV below the conduction-band bottom its energy is below zero, so it would form until it had pushed the Fermi level back.", "The level (+3/+1) lies inside r²SCAN's own valence band, and would leave the gap if it moved with that edge to HSE06's. Only the nearest neighbours are listed, so longer bonds may be left out."], "on_the_method": {"known_error": "This sort of defect wasn't checked systematically, but donors' levels deeper than 0.1 eV were 0.4 eV from measured ones on average, and anion vacancies' 0.6 eV; formation energies were 0.5 eV off for Schottky and Frenkel pairs, nearly all in halides, and a like calculation of neutral oxygen vacancies was 0.8 eV off."}}, "run_times": {"this_property": ["Our DFT code, r²SCAN single point, 2 runs (10 atoms): 9 s (36 k-points) and 20 s (150 k-points) on 4 vCPUs (AMD EPYC).", "Our DFT code, r²SCAN single point with band energies (10 atoms, 36 k-points, bands at 101 k-points): 8 s on 16 vCPUs (AMD EPYC).", "Our DFT code, r²SCAN single point with band energies, 2 runs (10 atoms, 36 k-points): 10 s (bands at 24 k-points) and 13 s (bands at 10 k-points) on 4 vCPUs (AMD EPYC).", "Our DFT code, HSE06 single point with band energies (10 atoms, 60 k-points, bands at 1 k-point): 2.0 min on 16 vCPUs (AMD EPYC).", "Our DFT code, r²SCAN single point with band energies (10 atoms, 80 k-points, bands at 4 k-points): 11 s on 4 vCPUs (AMD EPYC).", "Our DFT code, r²SCAN DFPT Γ-point phonons, permittivity and Born charges with their ground state (10 atoms, 60 k-points, further k-points of its own for the field's response): 32 s on 16 vCPUs (AMD EPYC).", "pydefect, finite-size charge corrections, 65 runs: 2 to 6 s each on 4 vCPUs (AMD EPYC), summing to 3.2 min.", "Its runs, timed or not, include those on the perfect crystal, and any on an element, but not those behind its hull of competing phases."]}}